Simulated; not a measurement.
{"series": "Impurities in place of O in the middle of the oxide, in a stack of amorphous HfO₂ between Ti₃AlC(001) electrodes, by the element", "what_changes": "the element", "about": "These values are gathered from the members' own records, and the series may have further members that aren't given here. A pair of members is compared in the methods that have both. The methods disagree on it if two put it in opposite orders, each by more than any stated margin, and it's otherwise too close to tell if one is within that margin. Signs are counted likewise. A percentage is null where the mean size is within the margin. Agreement between methods doesn't show that they're right.", "quantities": [{"quantity": "the formation energy at the electrode's Fermi level, with atoms from their elements, in eV", "methods_and_checks": ["Plane-wave PAW DFT, with waves that fade out about a cutoff of 510 eV and end at 561, a shifted 2×2×1 k-mesh and 0.2 eV of Gaussian smearing, extrapolated to none. The meta-GGA r²SCAN relaxed all the atoms, and so did the screened hybrid HSE06 for a defect that was put over 3.5 Å into the oxide. The other values, with the meta-GGA LAK's and the GGA PBEsol's, are single points on r²SCAN's structures. Each functional's last run had a search for lower electronic states, and a free spin unless a note says otherwise. A hybrid gives the oxide the widest gap of these, and is the least suited to the metal. Against 10 measured barriers for electrons, in stacks with stoichiometric interfaces, HSE06 was 1.34 eV off on average (42% of their size), mostly too low. That failed our check, as it did no better between like cases than predicting no change. Against 8 measured barriers for electrons, in stacks with oxidised interfaces, HSE06 was 0.80 eV off on average (25% of their size), mostly too low. That failed our check, as it did no better between like cases than predicting no change. A defect's shift of the barrier had the measured sign in 9 of 9 cases in HSE06, as a median over sites, though 7 of those medians were under 0.1 eV. No formation energy or size of a shift was checked. The cell is neutral, so any charge on the defect comes from the electrodes, whose Fermi level sets it. Every value is for this cell's 7.2 × 10¹³ defects per cm², with no correction to a lone defect. Inside the oxide that density favours smaller charges, lowers a positive defect's levels and raises a negative one's. No value has vibrations or temperature. The site lies 8.4 Å from the electrode's outer plane at interface 1, in the amorphous HfO₂, where O226 had three Hf."], "members": [{"member": "F", "note": "Its charge state is +1 in HSE06. In r²SCAN the bonding also changed over 5 Å from the defect (Hf130–O248), which is particular to this model, and the bands' shifts include that dipole. In r²SCAN the oxide's inner atoms hold a little charge at the Fermi level, in the tails of the electrode's states or in states of their own. With a free spin HSE06 makes a false magnet of this electrode (0.10 μB on its average atom), so its values here have no spin. In LAK the spins of far atoms differ from the clean stack's, which adds noise to that energy.", "HSE06": 0.38, "LAK": 0.36, "r²SCAN": 0.39}, {"member": "N", "note": "Its charge state is −1 in HSE06, LAK and r²SCAN. In r²SCAN the bonding also changed over 5 Å from the defect (Hf130–O248), which is particular to this model, and the bands' shifts include that dipole. In r²SCAN the oxide's inner atoms hold a little charge at the Fermi level, in the tails of the electrode's states or in states of their own. With a free spin HSE06 makes a false magnet of this electrode (0.10 μB on its average atom), so its values here have no spin.", "HSE06": 3.13, "LAK": 2.96, "r²SCAN": 3.05}], "agreement": {"margin": 0.05, "all methods": {"on_each_member's_sign": {"agree": 2, "disagree": 0}, "on_each_pair's_order": {"agree": 1, "disagree": 0}}, "LAK against HSE06": {"on_each_member's_sign": {"agree": 2, "disagree": 0}, "on_each_pair's_order": {"agree": 1, "disagree": 0}, "mean_difference": -0.095, "mean_absolute_difference_as_percent_of_the_mean_size": 5.4, "mean_absolute_difference_in_changes_between_members_as_percent_of_their_mean_size": 5.5}, "r²SCAN against HSE06": {"on_each_member's_sign": {"agree": 2, "disagree": 0}, "on_each_pair's_order": {"agree": 1, "disagree": 0}, "mean_difference": -0.035, "mean_absolute_difference_as_percent_of_the_mean_size": 2.6, "mean_absolute_difference_in_changes_between_members_as_percent_of_their_mean_size": 3.3}}}]}